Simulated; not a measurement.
{"formula": "BaGe2O5", "space_group": "Cmce", "property": "point defect", "of": {"defect": "La on Ba's site"}, "method": {"name": "HSE06 supercell at one k-point, with the atoms held where r²SCAN left them after a search in PBEsol, and corrected for its size", "program": "VASP 6.6.1, with our DFT code for the band gap and the permittivities, and pydefect 0.10.1 for the correction", "known_error": "Twenty donors' levels were 0.13 eV from measured ones on average, but the eight deeper than 0.1 eV were 0.3 off and the worst 1.2."}, "notes": ["Charges from +1 to −1 were calculated, in a supercell of 96 atoms whose images lie 9.7 Å apart. There, at one mean-value k-point, away from Γ, VASP relaxed nine defect structures with PBEsol, and then, with r²SCAN, the best at each charge that the defect held. A relaxation stops, often at its first step in the second functional, once it is predicted to gain under 4 meV more in the first or 8 meV in the second, and that gain is counted. One that runs out of steps may have up to 50 meV left. The size correction (after Kumagai and Oba) uses a static permittivity of 11.1 to 14.9 by axis.", "Only the nearest neighbours are listed, so longer bonds may be left out.", "The remaining notes are on the crystal's structure and ground state.", "The measured crystal that matches it was made under high pressure, and may be only metastable at normal pressure.", "The gap in r²SCAN is typically 20 to 30% too narrow, by our tests."], "caution": "Some of these results are doubtful; see the notes after them.", "values": {"host_band_gap_eV": 3.91, "stable_charges": [1, 0], "transition_levels": [{"charges": "+1/0", "above_valence_band_eV": 3.88, "below_conduction_band_eV": 0.02, "kind": "shallow donor"}]}, "structure": {"cell": {"a": 5.546, "b": 9.874, "c": 14.359}, "sites": [["Ba", "8f", 0, 0.1629, 0.0806], ["Ge", "8f", 0, -0.0041, 0.359], ["Ge", "8f", 0, 0.1721, 0.8176], ["O", "8e", 0.25, 0.2536, 0.25], ["O", "8f", 0, -0.0055, 0.2386], ["O", "8f", 0, 0.1676, 0.3989], ["O", "16g", 0.2437, 0.0903, 0.9063]], "relaxed_in": "r²SCAN", "starting_structure": "a measured one from the Crystallography Open Database"}, "ground_state": {"method": "r²SCAN", "program": "our DFT code", "energy_above_hull_meV_per_atom": 29, "magnetic_order": "none"}, "notes_on_the_results": {"notes": ["VASP then ran HSE06 on two of the defect's structures and on the perfect cell, with the atoms held. Those are the states that were stable in r²SCAN or might become so, and the hybrid hasn't tested any other charge. The valence-band top is the perfect cell's highest level, moved by r²SCAN's step from its k-point to the true top, and the gap of 3.9 eV is HSE06's by our DFT code.", "As the Fermi level rises through the gap, the defect's charge goes from +1 to 0. (+1/0) is shallow: no deeper state of its electron was found, and a hydrogen-like model with a calculated band mass of 0.32 free-electron masses binds it by roughly 0.024 eV. No negative state was found to be stable in the gap.", "Counting from the valence-band top, the study from r²SCAN's energies, in the same gap, has (+1/0) shallow, about 0.024 eV from the conduction-band bottom by a hydrogen-like model.", "At a charge of +1, it has 12 O at 2.54 to 3.30 Å and 3 Ge at 3.29 to 3.34 Å, where Ba had 12 O at 2.79 to 3.10 Å and 3 Ge at 3.34 to 3.40 Å, and lies 0.3 Å off the site.", "Where La has a partly filled d or f shell, its levels are less sure, since its structures and spins are r²SCAN's, and a hybrid too can misplace such a shell. At a charge of −1 the extra electrons spread widely from each of the search's usual starting structures that settled in PBEsol, whose conduction band lies too low. So four distorted starting structures were relaxed again at a k-point where that band lies 0.78 eV higher. The lowest structure that kept those electrons localised was relaxed in r²SCAN at the usual k-point, and kept them there too.", "A shallow level's depth isn't the hybrid's own, since the model takes its mass and permittivity from the study in r²SCAN. HSE06 often makes so wide a gap too narrow, by a few tenths of an eV or, in the widest, by over 2 eV, so levels may lie further from one edge or both than is given, and one just inside the true gap may be missed."]}, "run_times": {"this_property": ["Our DFT code, r²SCAN single point (32 atoms, 32 k-points): 18 s on 4 vCPUs (AMD EPYC).", "Our DFT code, HSE06 single point (32 atoms, 32 k-points): 2.7 min on 16 vCPUs (AMD EPYC).", "Our DFT code, r²SCAN single point with band energies (32 atoms, 54 k-points, bands at 4 k-points): 33 s on 4 vCPUs (AMD EPYC).", "Our DFT code, r²SCAN DFPT Γ-point phonons, permittivity and Born charges with their ground state (32 atoms, 50 k-points, further k-points of its own for the field's response): 3.4 min on 16 vCPUs (AMD EPYC).", "pydefect, finite-size charge corrections, 18 runs: 2 to 4 s each on 4 vCPUs (AMD EPYC), summing to 52 s.", "Its runs, timed or not, include those on the perfect crystal, and the semilocal search for the defect's structures."]}}